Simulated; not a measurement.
{"formula": "SrSO4", "space_group": "Pnma", "property": "quasiparticle band gap", "method": {"name": "G₀W₀ from r²SCAN, without phonons or spin–orbit coupling, but for the values that name the coupling", "program": "dft", "known_error": "In our tests on 11 crystals to which it gave over 7 eV, G₀W₀ from r²SCAN missed the measured band gap by 0.45 eV on average and by up to 0.9, and was too wide in all five oxides and too narrow in three of four fluorides."}, "notes": ["For the gap with spin–orbit coupling, each band edge is moved as the coupling moves it in r²SCAN.", "Excitons absorb light below this gap: by some tens of meV in a covalent semiconductor, by up to several tenths of an eV in an oxide, and by 1 to 4 eV where molecular ions or separate groups, such as NO₂⁻ or VO₄³⁻, hold them.", "The DFT code gives the quasiparticle levels, and our own scripts extrapolate them in plane waves and k-points and interpolate them onto a denser mesh of k-points.", "Coordinates of k are in the reciprocal axes of the conventional cell."], "values": {"band_gap_eV": 9.65, "gap_type": "indirect, but nearly direct", "valence_top_at": "near k = (0, 0, 0.33)", "conduction_bottom_at": "Γ", "least_direct_gap_eV": 9.73, "least_direct_gap_at": "Γ", "numerical_error_eV": 0.09, "quasiparticle_weight_at_valence_top": 0.81, "quasiparticle_weight_at_conduction_bottom": 0.87, "gap_between_the_same_states_in_r²SCAN_eV": 6.98, "gap_between_the_same_states_with_bare_exchange_eV": 17.0, "band_gap_with_spin_orbit_eV": 9.65, "least_direct_gap_with_spin_orbit_eV": 9.73}, "structure": {"cell": {"a": 8.361, "b": 5.353, "c": 6.883}, "sites": [["Sr", "4c", 0.1838, 0.25, 0.1572], ["S", "4c", 0.0629, 0.25, 0.6842], ["O", "4c", 0.1952, 0.25, 0.542], ["O", "4c", 0.4057, 0.25, 0.9095], ["O", "8d", 0.0781, 0.0249, 0.8104]], "relaxed_in": "r²SCAN", "starting_structure": "a measured one from the Crystallography Open Database"}, "ground_state": {"method": "r²SCAN", "program": "dft", "energy_above_hull_meV_per_atom": 0, "band_gap_eV": 6.98, "magnetic_order": "none"}, "notes_on_the_results": {"notes": ["On 24 k-points, with the screening and the empty bands cut off at 100 eV, G₀W₀'s gap is an unconverged 9.08 eV. Extrapolating the mesh, from 12 and 24 points, changes that by −0.02 eV. Extrapolating the basis, by runs with harder PAW files and cutoffs of up to 260 eV on a coarser mesh, and by a remainder that is fitted to higher cutoffs in small cells, changes it by +0.58 eV. The numerical error is about ±0.09 eV, mostly from the basis.", "Leaving out phonons usually makes so wide a gap wider than the real one, but G₀W₀ itself can fall short here, and the two errors then partly cancel: against measured gaps with the phonons' narrowing removed, G₀W₀ from r²SCAN was 0.3 eV too narrow in MgO and 0.9 in LiF.", "Spin–orbit coupling changes r²SCAN's gap by under 0.02 eV."]}, "run_times": {"this_property": ["G₀W₀@r²SCAN quasiparticle energies with their ground state, 4 runs (24 atoms): from 19 s (2 k-points, 780 bands, 100 eV screening cutoff) to 66 s (12 k-points, 780 bands, 100 eV screening cutoff) on 4 vCPUs (AMD EPYC), summing to 2.9 min.", "G₀W₀@r²SCAN quasiparticle energies with their ground state, 2 runs (24 atoms): 28 s (24 k-points, 780 bands, 100 eV screening cutoff) and 50 s (2 k-points, 3,013 bands, 260 eV screening cutoff) on 16 vCPUs (AMD EPYC).", "r²SCAN single point with band energies (24 atoms, 36 k-points, bands at 10 k-points): 13 s on 4 vCPUs (AMD EPYC).", "r²SCAN+SOC single point with band energies (24 atoms, 36 k-points, with a search for the band edges over many further k-points): 18 s on 16 vCPUs (AMD EPYC).", "Together these used 38 vCPU-minutes."]}}